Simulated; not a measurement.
{"formula": "BaAuTeF", "space_group": "P4/nmm", "property": "effective masses", "method": {"name": "r²SCAN+rVV10 without spin–orbit coupling or phonons, as the bare bands' conductivity masses, averaged over each edge's carriers at 300 K", "program": "The DFT code and BoltzTraP2 26.3.1", "known_error": "In our tests against HSE06 with spin–orbit coupling, r²SCAN's mean masses were 8% off for the electrons of 12 semiconductors and 13% off for the holes of nine, which were mostly too light."}, "notes": ["A carrier's mass is the harmonic mean over directions.", "The distance to the next band is the least at one k-point, among the states within 0.1 eV of the edge.", "Spin–orbit coupling on its heavy atoms can change the masses markedly.", "Spin–orbit coupling splits a degenerate valence top, and can make the holes' density-of-states mass lighter.", "Values are capped at 50 mₑ. A heavier mass is only rough, and the interpolation's noise can make it far too light.", "The remaining notes are on the crystal's structure and ground state.", "Without spin–orbit coupling, a narrow gap in r²SCAN+rVV10 of a compound of Sb, Te, Hg or Tl can be too wide as well as too narrow."], "values": {"electron_mass_mₑ": 0.38, "electron_masses_by_direction_mₑ": {"in the ab plane": 0.26, "along c": 2.5}, "electron_density_of_states_mass_mₑ": 0.53, "effective_density_of_conduction_states_at_300_K_per_cm3": 9.6e+18, "conduction_bottom_at": "Γ", "distance_to_the_next_conduction_band_eV": 0.37, "hole_mass_mₑ": 0.6, "hole_masses_by_direction_mₑ": {"in the ab plane": 0.4, "along c": "over 50"}, "hole_density_of_states_mass_mₑ": 2.2, "effective_density_of_valence_states_at_300_K_per_cm3": 8e+19, "valence_top_at": "Γ", "distance_to_the_next_valence_band_eV": 0.0}, "structure": {"origin_choice": 2, "cell": {"a": 4.563, "c": 9.161}, "sites": [["Ba", "2c", 0.25, 0.25, 0.3486], ["Au", "2a", 0.75, 0.25, 0], ["Te", "2c", 0.25, 0.25, 0.8128], ["F", "2b", 0.75, 0.25, 0.5]], "relaxed_in": "r²SCAN+rVV10", "starting_structure": "a calculated one from the Alexandria database"}, "ground_state": {"method": "r²SCAN+rVV10", "program": "dft", "energy_above_hull_meV_per_atom": 56, "magnetic_order": "none"}, "notes_on_the_results": {"notes": ["Holes, whose edge lies at Γ: 0.40 mₑ in the ab plane and 55 along c, with a harmonic mean of 0.60. Their density-of-states mass, with all bands and valleys, is 2.16 mₑ. Two bands meet at the edge, to within 5 meV."]}, "run_times": {"this_property": ["r²SCAN+rVV10 single point with band energies, 3 runs (8 atoms, 128 k-points): from 11 s (bands at 40 k-points) to 21 s (bands at 78 k-points) on 4 vCPUs (Intel Xeon), summing to 44 s.", "r²SCAN+rVV10 single point with band energies, 4 runs (8 atoms, 128 k-points): from 7 s (bands at 165 k-points) to 12 s (bands at 320 k-points) on 16 vCPUs (AMD EPYC), summing to 38 s.", "BoltzTraP2, band interpolation and Boltzmann transport (8 atoms, 4 bands, 511 irreducible k-points): 17 s on 4 vCPUs (AMD EPYC).", "Together these used 14 vCPU-minutes."]}}